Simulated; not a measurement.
{"formula": "C12H32N2O20P4Sn6", "space_group": "P-1", "property": "electric field gradients and quadrupole couplings", "method": {"name": "r²SCAN+rVV10", "program": "dft", "known_error": "In our tests on 74 crystals, 83 quadrupole couplings of various elements lay typically 10% from the measured ones, and within 25% four times in five, though small ones can be far off."}, "notes": ["The gradients are for atoms at rest. Vzz is the tensor's principal value of largest size. A coupling is the size of eQVzz/h, for the isotope's tabulated quadrupole moment Q (Stone, IAEA, INDC(NDS)-0833, 2021). A site's number counts its element's sites in the structure's order.", "Spin–orbit coupling is left out, which can move the gradients at and beside Sn. In our tests it moved some heavy elements' by next to nothing, and Bi's in Bi₂Se₃ by over half.", "Our tests had no ²H, and no ¹⁴N in a molecule. Where water or a CH₃, NH₃ or NH₄ group turns, a measured coupling is an average, and can be far smaller.", "The remaining notes are on the crystal's structure and ground state.", "The gap in r²SCAN+rVV10 is typically 20 to 30% too narrow, by our tests."], "caution": "Some of these results are doubtful; see the notes after them.", "structure": {"cell": {"a": 6.712, "b": 10.74, "c": 11.439, "alpha": 88.31, "beta": 80.25, "gamma": 73.39}, "sites": [["N", "2i", 0.0546, 0.2101, 0.3268], ["H", "2i", 0.0291, 0.268, 0.2528], ["H", "2i", 0.051, 0.3772, 0.5725], ["H", "2i", 0.099, 0.8072, 0.5016], ["H", "2i", 0.1738, 0.0107, 0.3555], ["H", "2i", 0.1993, 0.4267, 0.3126], ["H", "2i", 0.2131, 0.0586, 0.2062], ["H", "2i", 0.2206, 0.5422, 0.6206], ["H", "2i", 0.268, 0.76, 0.6087], ["H", "2i", 0.2647, 0.1709, 0.447], ["H", "2i", 0.3053, 0.5785, 0.4725], ["H", "2i", 0.3572, 0.3777, 0.4233], ["H", "2i", 0.3799, 0.1904, 0.2981], ["H", "2i", 0.379, 0.9089, 0.4932], ["H", "2i", 0.4213, 0.0946, 0.5986], ["H", "2i", 0.4239, 0.817, 0.2886], ["H", "2i", 0.4319, 0.2524, 0.8259], ["Sn", "2i", 0.091, 0.695, 0.1762], ["Sn", "2i", 0.3361, 0.5814, 0.8785], ["Sn", "2i", 0.3287, 0.8956, 0.9786], ["C", "2i", 0.0205, 0.427, 0.4892], ["C", "2i", 0.0989, 0.072, 0.2882], ["C", "2i", 0.1327, 0.7445, 0.5772], ["C", "2i", 0.1716, 0.6026, 0.5455], ["C", "2i", 0.2137, 0.3711, 0.3942], ["C", "2i", 0.2453, 0.229, 0.3677], ["P", "2i", 0.1284, 0.9799, 0.7361], ["P", "2i", 0.2047, 0.3415, 0.0388], ["O", "2i", 0.0011, 0.6269, 0.8698], ["O", "2i", 0.0344, 0.0974, 0.8215], ["O", "2i", 0.1727, 0.3104, 0.9143], ["O", "2i", 0.2369, 0.0103, 0.6168], ["O", "2i", 0.2509, 0.7227, 0.0112], ["O", "2i", 0.2653, 0.8681, 0.8006], ["O", "2i", 0.2914, 0.4622, 0.0298], ["O", "2i", 0.3621, 0.2277, 0.0884], ["O", "2i", 0.4203, 0.7887, 0.208], ["O", "2i", 0.4695, 0.8602, 0.4232]], "relaxed_in": "r²SCAN+rVV10", "starting_structure": "a measured one from the Crystallography Open Database"}, "values": {"sites": {"N": {"Vzz_1e21_V_per_m2": -2.4, "asymmetry": 0.53, "Vzz_axis": "towards a neighbouring H", "isotope": "14N", "quadrupole_coupling_size_MHz": 1.19, "highest_NQR_line_MHz": 1.05}, "H1": {"Vzz_1e21_V_per_m2": 2.28, "asymmetry": 0.02, "isotope": "2H", "quadrupole_coupling_size_MHz": 0.158, "highest_NQR_line_MHz": 0.119}, "H2": {"Vzz_1e21_V_per_m2": 2.59, "asymmetry": 0.01, "isotope": "2H", "quadrupole_coupling_size_MHz": 0.179, "highest_NQR_line_MHz": 0.135}, "H3": {"Vzz_1e21_V_per_m2": 2.64, "asymmetry": 0.07, "isotope": "2H", "quadrupole_coupling_size_MHz": 0.183, "highest_NQR_line_MHz": 0.14}, "H4": {"Vzz_1e21_V_per_m2": 2.64, "asymmetry": 0.1, "isotope": "2H", "quadrupole_coupling_size_MHz": 0.183, "highest_NQR_line_MHz": 0.142}, "H5": {"Vzz_1e21_V_per_m2": 2.66, "asymmetry": 0.02, "isotope": "2H", "quadrupole_coupling_size_MHz": 0.184, "highest_NQR_line_MHz": 0.139}, "H6": {"Vzz_1e21_V_per_m2": 2.67, "asymmetry": 0.08, "isotope": "2H", "quadrupole_coupling_size_MHz": 0.184, "highest_NQR_line_MHz": 0.142}, "H7": {"Vzz_1e21_V_per_m2": 2.65, "asymmetry": 0.03, "isotope": "2H", "quadrupole_coupling_size_MHz": 0.183, "highest_NQR_line_MHz": 0.139}, "H8": {"Vzz_1e21_V_per_m2": 2.68, "asymmetry": 0.07, "isotope": "2H", "quadrupole_coupling_size_MHz": 0.185, "highest_NQR_line_MHz": 0.142}, "H9": {"Vzz_1e21_V_per_m2": 2.64, "asymmetry": 0.07, "isotope": "2H", "quadrupole_coupling_size_MHz": 0.182, "highest_NQR_line_MHz": 0.14}, "H10": {"Vzz_1e21_V_per_m2": 2.73, "asymmetry": 0.03, "isotope": "2H", "quadrupole_coupling_size_MHz": 0.189, "highest_NQR_line_MHz": 0.143}, "H11": {"Vzz_1e21_V_per_m2": 2.78, "asymmetry": 0.04, "isotope": "2H", "quadrupole_coupling_size_MHz": 0.192, "highest_NQR_line_MHz": 0.146}, "H12": {"Vzz_1e21_V_per_m2": 2.62, "asymmetry": 0.08, "isotope": "2H", "quadrupole_coupling_size_MHz": 0.181, "highest_NQR_line_MHz": 0.14}, "H13": {"Vzz_1e21_V_per_m2": 3.39, "asymmetry": 0.13, "isotope": "2H", "quadrupole_coupling_size_MHz": 0.234, "highest_NQR_line_MHz": 0.183}, "H14": {"Vzz_1e21_V_per_m2": 3.21, "asymmetry": 0.14, "isotope": "2H", "quadrupole_coupling_size_MHz": 0.222, "highest_NQR_line_MHz": 0.174}, "H15": {"Vzz_1e21_V_per_m2": 3.17, "asymmetry": 0.15, "isotope": "2H", "quadrupole_coupling_size_MHz": 0.219, "highest_NQR_line_MHz": 0.173}, "H16": {"Vzz_1e21_V_per_m2": 3.5, "asymmetry": 0.14, "isotope": "2H", "quadrupole_coupling_size_MHz": 0.242, "highest_NQR_line_MHz": 0.19}, "Sn1": {"Vzz_1e21_V_per_m2": -31.5, "asymmetry": 0.17}, "Sn2": {"Vzz_1e21_V_per_m2": -32.6, "asymmetry": 0.13}, "Sn3": {"Vzz_1e21_V_per_m2": -30.5, "asymmetry": 0.09}, "C1": {"Vzz_1e21_V_per_m2": -0.48, "asymmetry": 0.37}, "C2": {"Vzz_1e21_V_per_m2": 3.91, "asymmetry": 0.01}, "C3": {"Vzz_1e21_V_per_m2": 3.74, "asymmetry": 0.13}, "C4": {"Vzz_1e21_V_per_m2": 0.67, "asymmetry": 0.59}, "C5": {"Vzz_1e21_V_per_m2": 0.59, "asymmetry": 0.85}, "C6": {"Vzz_1e21_V_per_m2": 4.19, "asymmetry": 0.24}, "P1": {"Vzz_1e21_V_per_m2": -2.02, "asymmetry": 0.3}, "P2": {"Vzz_1e21_V_per_m2": 0.86, "asymmetry": 0.66}, "O1": {"Vzz_1e21_V_per_m2": 9.39, "asymmetry": 0.36, "isotope": "17O", "quadrupole_coupling_size_MHz": 5.81, "highest_NQR_line_MHz": 1.7}, "O2": {"Vzz_1e21_V_per_m2": 9.23, "asymmetry": 0.11, "isotope": "17O", "quadrupole_coupling_size_MHz": 5.71, "highest_NQR_line_MHz": 1.71}, "O3": {"Vzz_1e21_V_per_m2": 9.53, "asymmetry": 0.47, "isotope": "17O", "quadrupole_coupling_size_MHz": 5.9, "highest_NQR_line_MHz": 1.7}, "O4": {"Vzz_1e21_V_per_m2": 7.56, "asymmetry": 0.2, "isotope": "17O", "quadrupole_coupling_size_MHz": 4.68, "highest_NQR_line_MHz": 1.39}, "O5": {"Vzz_1e21_V_per_m2": -8.3, "asymmetry": 0.11, "isotope": "17O", "quadrupole_coupling_size_MHz": 5.13, "highest_NQR_line_MHz": 1.54}, "O6": {"Vzz_1e21_V_per_m2": 8.12, "asymmetry": 0.44, "isotope": "17O", "quadrupole_coupling_size_MHz": 5.03, "highest_NQR_line_MHz": 1.45}, "O7": {"Vzz_1e21_V_per_m2": 9.05, "asymmetry": 0.36, "isotope": "17O", "quadrupole_coupling_size_MHz": 5.6, "highest_NQR_line_MHz": 1.64}, "O8": {"Vzz_1e21_V_per_m2": 9.71, "asymmetry": 0.33, "isotope": "17O", "quadrupole_coupling_size_MHz": 6.01, "highest_NQR_line_MHz": 1.77}, "O9": {"Vzz_1e21_V_per_m2": -12.6, "asymmetry": 0.81, "isotope": "17O", "quadrupole_coupling_size_MHz": 7.82, "highest_NQR_line_MHz": 2.13}, "O10": {"Vzz_1e21_V_per_m2": -13.0, "asymmetry": 0.8, "isotope": "17O", "quadrupole_coupling_size_MHz": 8.02, "highest_NQR_line_MHz": 2.19}}}, "ground_state": {"method": "r²SCAN+rVV10", "program": "dft", "energy_above_hull_meV_per_atom": 78, "magnetic_order": "none"}, "notes_on_the_results": {"notes": ["By Löwdin's projections, N's p orbital along the axis of Vzz holds 1.36 electrons, and the two across it 1.23 each on average. These counts move charge from anions to cations, so they compare only between sites with like neighbours, and to about 0.03 electron. In our tests an imbalance of under 0.2 electron followed the gradient poorly.", "Where the asymmetry is near 1, Vzz's sign and axis say little."]}, "run_times": {"this_property": ["r²SCAN+rVV10 single point with electric field gradients (76 atoms, 60 k-points): 47 s on 16 vCPUs (AMD EPYC).", "r²SCAN+rVV10 single point (76 atoms, 60 k-points): 79 s on 16 vCPUs (AMD EPYC).", "Together these used 34 vCPU-minutes."]}}